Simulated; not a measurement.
{"formula": "ZrPd12Cu6", "space_group": "R-3", "property": "orbital make-up of the electronic states", "method": {"name": "r²SCAN, with Löwdin's projections of the states", "program": "our DFT code", "known_error": "In our tests on 61 crystals, our DFT code and VASP agreed within 0.05 eV on a centre and 1 point on a share nine times in ten, but another choice of orbitals often changes a share by 10 to 60% of itself, and typically moves a centre by 0.1 eV, or by 0.3 for an early metal's d and 0.7 for a metal's p."}, "notes": ["Our DFT code projects the states on free atoms' orbitals, made orthogonal by Löwdin's method, and our own script averages over energy, so counts and shares are approximate.", "A shell's centre is the mean energy of the middle 80% of its filled states, over all its element's atoms, and its marks are the means around their 10% and 90% points. Its count includes its share of the bonds, so a formally empty shell has one too.", "Energies are from the Fermi level, and states are counted down to −12 eV, or −17 for Zr 4d. A shell may have gaps between its marks, so its centre is a mean and needn't be a level. Weight in a distant band can pull a mark far out, and the centre too.", "Densities of states are of both spins, and are converged to about 5%, except beside narrow peaks and in dips. Those at the Fermi level are averaged over about 0.1 eV, so beside a steep edge they take in its tail.", "The rest of the states lies in shells that aren't named, such as most elements' outer s, or in no orbital, as between the atoms. Most metals' empty p shells aren't projected on, so their neighbours' counts and shares take in part of that weight."], "values": {"filled_shells": {"Zr 4d": {"electrons_per_atom": 2.7, "centre_eV": -3.27, "lower_mark_eV": -4.9, "upper_mark_eV": -1.0}, "Pd 4d": {"electrons_per_atom": 9.4, "centre_eV": -2.68, "lower_mark_eV": -4.7, "upper_mark_eV": -0.7}, "Cu 3d": {"electrons_per_atom": 9.8, "centre_eV": -2.15, "lower_mark_eV": -3.7, "upper_mark_eV": -0.9}}, "states_at_the_fermi_level_per_eV_per_atom": 0.41, "mean_states_per_eV_per_atom_in_ranges_from_the_fermi_level": {"−1.5 to 0 eV": 1.67, "−0.3 to 0 eV": 0.78, "0 to 0.3 eV": 0.32, "0 to 1.5 eV": 0.34}, "shares_at_the_fermi_level_percent": {"Pd 4d": 64, "Cu 3d": 10, "Zr 4d": 4, "the rest": 22}, "states_at_the_fermi_level_per_eV_per_atom_of_its_element": {"Zr 4d": 0.3, "Pd 4d": 0.41, "Cu 3d": 0.13}}, "structure": {"cell": {"a": 11.816, "c": 6.711}, "sites": [["Zr", "3a", 0, 0, 0], ["Pd", "18f", 0.0119, 0.1409, 0.6638], ["Pd", "18f", 0.0648, 0.5602, 0.672], ["Cu", "18f", 0.0342, 0.28, 0.3252]], "relaxed_in": "r²SCAN", "starting_structure": "a calculated one from the Alexandria database"}, "ground_state": {"method": "r²SCAN", "program": "our DFT code", "energy_above_hull_meV_per_atom": 41, "magnetic_order": "none"}, "notes_on_the_results": {"notes": ["Within 1.5 eV of the Fermi level the density of states, per eV and atom and averaged over about 0.1 eV, is highest (2.46) at the lower end of that range. Within 1.5 eV of the Fermi level it is lowest (0.26) at +0.95 eV."]}, "run_times": {"this_property": ["Our DFT code, r²SCAN single point with density of states (19 atoms, 7×7×7 k-mesh, 12×12×12 k-mesh for the density of states): 3.9 min on 16 vCPUs (Intel Xeon)."]}}